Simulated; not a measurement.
{"step": "CH2CCH2* → CH2CCH* + H*", "face": "η₂-CuAl(001)", "about": "Part of a network of reactions for the thermal atomic layer deposition of CuAl on itself. The slab was cut from the crystal at rev-vdW-DF2's lattice (a = 12.064, b = 4.085, c = 6.914 Å), and is 11.3 Å thick, with its lowest 70% of atoms held and Al and Cu outermost. That cell is monoclinic, with β = 124.9°. In rev-vdW-DF2 it had the lowest surface energy of 43 endings of 6 low-index faces that aren't polar, each in its smallest cell, at chemical potentials midway between those of the film's equilibria with its two neighbouring solids. In rev-vdW-DF2's tests of this slab with Cl, CO and an adatom, a finer k-mesh than the energies' moved an energy of adsorption by up to 0.02 eV (1.6%), a wider cell (where the site was the same) by 0.01 eV (1.1%), and more held layers by 0.05 eV (3.6%), where the percentages are of those energies' mean size. The film is taken to be this form of the crystal, though it may grow in another, or be amorphous.", "method": "Plane-wave PAW DFT in our DFT code. rev-vdW-DF2 made the structures and vibrations, from starts that learned potentials proposed, and r²SCAN+rVV10, optB88-vdW and RPBE are single points on those structures. optB88-vdW is close kin to rev-vdW-DF2, so their agreement shows little, and RPBE has no dispersion, so it binds large fragments too weakly. A star marks what is adsorbed. Each fragment is alone in its cell on a clean face, where a film that grows is crowded and rough. Energies are electronic, with no zero-point energy unless they say so. The slab is Al60Cu55, with its lowest 80 atoms held, in a cell of 1.23 nm² by 27.5 Å, with a dipole correction. Its k-mesh is 2×2 shifted for structures and 3×3 shifted for energies, which are extrapolated from a Gaussian smearing of 0.2 eV. Each energy had a search for lower electronic states. rev-vdW-DF2's also tested for a magnet, and the other methods have spin only where it found one. Wavenumbers are with the slab held still, so by the reduced mass the stretch of a bond to one of its atoms is too low, by up to about half where that atom is much the lighter. Reactants and products are each at their lowest found, and apart, from runs that aren't among those timed here. Free molecules and solids were relaxed in rev-vdW-DF2 too, in cells and meshes of their own, and each method has one cutoff for them and the slab. Atoms count as bonded within 1.22 times the sum of their covalent radii plus 0.1 Å, and hollows of different stacking aren't told apart.", "search": "The learned potential PET-MAD began 18 scans and 40 guesses with the bonds half made, and refined the lowest, which it also tried at 24 other places. Another learned potential climbed from 32 copies of the lowest tops. DFT tried 2 of the lowest paths, and a lower one may exist. Moves between sites and conformers are taken to be faster than the step. One calculator jumped between all these structures, which is the likely cause of any warning on its trajectory's energy.", "known_errors": ["Against 15 barriers of small molecules on Ru, Rh, Ir and NiAl, derived from measurements (three are those of functionals that match molecular beams, one of them RPBE), the mean absolute error was 0.41 eV (46% of the mean size) in rev-vdW-DF2, 0.50 (55%) in r²SCAN+rVV10, 0.35 (39%) in optB88-vdW and 0.16 (18%) in RPBE. On average rev-vdW-DF2 put the 7 from the gas 0.56 eV (77%) too low, the 5 splittings on the surface 0.29 eV (31%) too low and the 3 recombinations 0.28 eV (22%) too high. In rev-vdW-DF2, 29 differences between them of over 0.2 eV (0.87 on average) were 58% off, and 86% had the right sign. So rev-vdW-DF2 missed our pass mark (0.2 eV and 25%, with differences under 50% off and 85% right in sign). RPBE met it. Trends between faces are barely tested. No measured case had a halogen, a precursor or a large ligand, or was on Mo or a silicide.", "A random 162 steps were searched again on PET-MAD alone, about three times as hard and from another seed. In rev-vdW-DF2 its top was over 0.1 eV lower (about 14% of a typical barrier) in 24, and that much higher in 11. Only 10 of the lower ones were converged saddles that lead to the products, and those were at most 0.5 eV lower.", "As a test of the program alone, VASP made r²SCAN+rVV10 single points on the same structures for 1099 steps of smaller fragments without spin. Its barriers differed from our DFT code's by a mean 0.004 eV (0.6% of their mean size), and by at most 0.03."], "outcome": "The top is a saddle that was converged on DFT's forces, with a negative curvature along its mode. DFT relaxations from its two sides gave the structures before and after it. Those could stop at 0.05 eV/Å, so either may be a shelf and no true minimum.", "top_above_the_reactants_eV": {"rev-vdW-DF2": 1.68, "r²SCAN+rVV10": 1.82, "optB88-vdW": 1.69, "RPBE": 1.78, "range": "0.14 eV, 8% of their mean size (0.14 eV without RPBE)"}, "top_above_the_free_molecule_eV": {"rev-vdW-DF2": -0.7, "r²SCAN+rVV10": -0.64, "optB88-vdW": -0.79, "RPBE": 0.17, "range": "0.96 eV, 167% of their mean size (0.15 eV without RPBE)", "signs": "differ, but only by RPBE's"}, "reaction_energy_eV": {"rev-vdW-DF2": 0.84, "r²SCAN+rVV10": 0.89, "optB88-vdW": 0.79, "RPBE": 0.94, "range": "0.15 eV, 17% of their mean size (0.10 eV without RPBE)", "signs": "agree"}, "rates": {"about": "By transition-state theory, at kT/h over the highest in free energy of the top and the two sides, with no tunnelling, diffusion or count of equivalent paths. Where two fragments meet, a constant is per site, and is to be multiplied by both coverages. The adsorbate's atoms vibrate harmonically on a rigid slab, with imaginary modes and those under 50 cm⁻¹ raised to that, which understates the entropy of what is loosely bound.", "°C": [200, 300, 400], "forward": {"rev-vdW-DF2_zero_point_change_to_the_top_eV": -0.2, "rev-vdW-DF2_prefactor_over_the_top_at_300_°C_per_s": "7.7e+12", "log10_rate_constant_per_s": {"rev-vdW-DF2": [-2.9, -0.1, 1.9], "r²SCAN+rVV10": [-4.5, -1.4, 0.8], "optB88-vdW": [-3.1, -0.2, 1.8], "RPBE": [-4.0, -1.0, 1.1], "range": [1.6, 1.3, 1.1], "range_without_RPBE": [1.6, 1.3, 1.1]}}, "backward": {"rev-vdW-DF2_zero_point_change_to_the_top_eV": -0.05, "rev-vdW-DF2_prefactor_over_the_top_at_300_°C_per_s": "7.0e+12", "log10_rate_constant_per_s": {"rev-vdW-DF2": [4.4, 5.9, 7.0], "r²SCAN+rVV10": [3.5, 5.1, 6.3], "optB88-vdW": [3.8, 5.4, 6.5], "RPBE": [4.4, 5.9, 7.0], "range": [0.9, 0.8, 0.7], "range_without_RPBE": [0.9, 0.8, 0.7]}}, "from_the_gas": {"about": "Of an ideal gas that is trapped at every collision, and then either leaves or takes this step, on 15 sites a nm².", "collisions_per_site_and_s_at_10_Pa": [13000.0, 12000.0, 11000.0], "log10_chance_per_collision": {"rev-vdW-DF2": [0.0, 0.0, 0.0], "r²SCAN+rVV10": [0.0, 0.0, 0.0], "optB88-vdW": [0.0, 0.0, 0.0], "RPBE": [-5.4, -5.2, -5.1], "range": [5.4, 5.2, 5.1], "range_without_RPBE": [0.0, 0.0, 0.0]}}}, "in_rev-vdW-DF2": {"apart": {"CH2CCH2*": "C to 1 Al (×3)", "CH2CCH*": "C to 1 Al and 1 Cu; C to 2 Al; C to 1 Al", "H*": "H to 1 Al"}, "along_the_path": {"before": {"eV_against_the_top_on_the_structures_mesh": -1.68, "parting_C1–H2_Å": 1.1, "bonded": "C to 1 Al (×3)"}, "top": {"eV_against_the_top_on_the_structures_mesh": 0.0, "parting_C1–H2_Å": 1.75, "bonded": "C to 1 Al (×3); H to 1 Cu"}, "after": {"eV_against_the_top_on_the_structures_mesh": -0.29, "parting_C1–H2_Å": 2.87, "bonded": "C to 1 Al (×3); H to 1 Al and 1 Cu"}}, "at_the_top": {"bonds_to_the_slab_Å": {"C1–Al(s)": [1.99], "H2–Cu(s)": [1.6], "C4–Al(s)": [2.01], "C5–Al(s)": [2.13]}, "own_bonds_Å": {"C1–H3": 1.1, "C1–C4": 1.4, "C4–C5": 1.45, "C5–H6": 1.1, "C5–H7": 1.1}, "bader_charge_e": -2.03, "bader_charges_e": {"C1": -0.72, "H2": -0.18, "H3": 0.02, "C4": -0.65, "C5": -0.52, "H6": -0.0, "H7": 0.01}, "work_function_eV": {"clean": 4.09, "with_it": 4.33}, "d_band_centre_of_the_bonded_atoms_when_clean_eV": -3.45, "largest_move_of_a_slab_atom_Å": 0.47, "wavenumbers_cm-1": "460i 193 230 279 344 404 406 563 592 619 725 884 984 1042 1137 1204 1371 1402 2919 2925 2991", "structure_Å": "C1 0.00 0.00 1.92; H2 -1.32 -0.92 1.23; H3 -0.26 -0.52 2.86; C4 -0.54 1.27 1.69; C5 -1.88 1.60 2.13; H6 -2.15 2.66 2.20; H7 -2.28 1.00 2.97; Al(s) 0.58 -1.02 0.32; Cu(s) -2.01 -1.41 -0.12; Al(s) 0.25 2.37 0.20; Al(s) -2.85 0.95 0.35"}}, "notes": ["No barrier was sought between the gas and its adsorbed state."], "run_times": ["a search for a fragment's poses with the learned potential PET-MAD (122 atoms): 774 s on 16 vCPUs (AMD EPYC).", "a search for a step's saddles with the learned potential PET-MAD (122 atoms): 1,020 s on 16 vCPUs (Intel Xeon).", "rev-vdW-DF2 search for a saddle and its ends in our DFT code, with the learned potential PET-MAD choosing the steps (122 atoms): 833 s on 16 vCPUs (AMD EPYC).", "rev-vdW-DF2 relaxation of a slab in our DFT code (115 atoms): 109 s on 16 vCPUs (Intel Xeon).", "rev-vdW-DF2 single point on a slab in our DFT code, with a search for lower electronic states, 3 runs (115 to 122 atoms): 61 to 696 s each on 16 vCPUs (AMD EPYC, Intel Xeon).", "r²SCAN+rVV10 single point on a slab in our DFT code, with a search for lower electronic states, 2 runs (115 to 122 atoms): 171 to 456 s each on 16 vCPUs (AMD EPYC, Intel Xeon).", "optB88-vdW single point on a slab in our DFT code, with a search for lower electronic states, 2 runs (115 to 122 atoms): 227 to 266 s each on 16 vCPUs (Intel Xeon).", "RPBE single point on a slab in our DFT code, with a search for lower electronic states, 2 runs (115 to 122 atoms): 43 to 55 s each on 16 vCPUs (AMD EPYC).", "searches for saddles and their ends with a learned potential, and not DFT (122 atoms): 27 s on one shared H100.", "rev-vdW-DF2 force constants of an adsorbate by finite differences in our DFT code, 2 runs (122 atoms): 613 to 768 s each on 16 vCPUs (AMD EPYC, Intel Xeon)."]}